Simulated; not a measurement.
{"formula": "Y3Ir2Ga9", "space_group": "Immm", "property": "optical response and colour of a metal", "method": {"name": "r²SCAN", "program": "dft", "known_error": "In our tests on 21 metals, its reflectance near 633 nm missed the measured one by 4 percentage points in the median, but by 19 to 28 in copper, TiN and AuAl₂, and in an earlier test by 38 in VN."}, "notes": ["The spectrum is that of independent particles, without local fields or spin–orbit coupling. The free electrons' damping isn't calculated, but taken as 0.1 eV. The transitions between bands are smeared by 0.1 eV, and their lifetimes, which would smooth peaks and dips, are left out.", "A reflectance is a flat surface's at normal incidence, and the colour is that of its mirror reflection in daylight. They and ε are means over polarisations. The film is free-standing and has that mean ε, and the sunlight is AM1.5G. The sphere is far smaller than the wavelength, and a value for a range is a mean over photon energy.", "The lowest plasmon is taken as the first energy at which ε₁ rises through zero with an ε₂ under 2, or under 5 if that zero is sharp. The strongest peak of energy loss can lie far higher. Over 8 eV ε₁ often grazes zero, so the plasmon can be many eV wide, and another zero could have counted. Its energy hasn't been tested against measurement."], "structure": {"cell": {"a": 4.234, "b": 9.423, "c": 12.363}, "sites": [["Y", "2a", 0, 0, 0], ["Y", "4i", 0, 0, 0.2974], ["Ir", "4h", 0, 0.1776, 0.5], ["Ga", "2d", 0.5, 0, 0.5], ["Ga", "8l", 0, 0.2822, 0.1339], ["Ga", "8l", 0, 0.364, 0.346]], "relaxed_in": "r²SCAN", "starting_structure": "a calculated one from the Alexandria database"}, "values": {"unscreened_plasma_energy_of_free_electrons_eV": 2.96, "least_unscreened_plasma_energy_over_polarisations_eV": 2.75, "polarisation_of_plasmon_and_onset": "along a", "lowest_plasmon_eV": 15.13, "interband_onset_eV": null, "reflectance_percent": {"450 nm": 54, "550 nm": 54, "633 nm": 60, "650 nm": 59}, "permittivity_at_633_nm": {"ε1": 3.0, "ε2": 32}, "interband_ε2": {"0.5 eV": 31, "0.75 eV": 26, "1 eV": 24, "1.25 eV": 30, "1.5 eV": 32, "2 eV": 31, "3 eV": 19, "5 eV": 11}, "colour_CIELAB": {"L*": 80, "a*": 3, "b*": 2, "C*": 4}, "sunlight_absorbed_by_an_opaque_piece_percent": 44, "daylight_through_a_10_nm_film_percent": 18, "width_of_hyperbolic_range_eV": 0.0, "absorption_of_a_small_sphere_in_water_um2_per_um3": {"400 to 700 nm": 11, "700 to 1350 nm": 3.2}, "mean_interband_ε2_from_800_to_2500_nm": 28}, "ground_state": {"method": "r²SCAN", "program": "dft", "energy_above_hull_meV_per_atom": 64, "magnetic_order": "none"}, "notes_on_the_results": {"notes": ["The free electrons' plasma energy is 2.96 eV (3.2 along a, 2.8 along b and 2.9 along c). The plasmon is given for light polarised along a, where the crystal conducts best. That polarisation's ε₁ first rises through zero at 0.71 eV, but with an ε₂ of 38 that is too damped to count as a plasmon. The lowest zero that is sharp, or has little loss, is the plasmon at 15.13 eV.", "Up to 8 eV, the mean ε₂ of the transitions between bands has a local peak of 33 at 1.7 eV. For light polarised along a, the ε₂ of the transitions between bands is already over 1 at 0.3 eV, the lowest energy that is looked at, so no onset is given. A clear window, in which it stays under 1 just above the plasmon, is looked for only where the plasmon lies under 5 eV.", "At 633 nm, by axis, ε is −2.3 + 31i along a, 6.3 + 34i along b and 5.0 + 31i along c. Depending on the polarisation, it reflects 62% along a, 59% along b and 58% along c, a contrast of 3 points by the unrounded values.", "The absorption of a small sphere of it in water has no strong, clear peak between 0.5 and 5 eV, but rises to 47 μm² per μm³ by 5 eV. The sphere's plasmon needs ε₁ near −3.5 and a small ε₂.", "From 2.49 eV to 3.18 eV, ε₁ is negative for one polarisation and positive for another, and that is the widest of several such stretches. But to count as hyperbolic it has to be larger in size than ε₂ in both, and no such range is 0.05 eV wide. Within that stretch it comes nearest at 2.72 eV, where ε is −1.1 + 18i along a, −3.0 + 19i along b and 3.9 + 23i along c."]}, "run_times": {"this_property": ["r²SCAN single point with independent-particle optics (14 atoms, 288 k-points, 144-point k-mesh for the optics, 191 bands, k·p interpolation between the k-points): 4.6 min on 4 vCPUs (Intel Xeon)."]}}